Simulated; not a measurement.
{"formula": "CrN", "space_group": "Immm", "property": "Bader charges", "method": {"name": "r²SCAN, with Bader's analysis of the density", "program": "our DFT code", "known_error": "In our tests on over 100 crystals, our DFT code's and VASP's mean charges of an element differed by 0.01 e in the median, and by about 0.3 e at most, in perchlorates, where our DFT code's match a calculation with all the electrons."}, "notes": ["A Bader charge is not an oxidation state: in a salt it's usually smaller, and in an alloy it also counts how the atoms share the space.", "Our own script averages the atoms' charges, and gives any maximum of the density on a bond between two like atoms of a non-metal or metalloid to those atoms.", "The remaining notes are on the crystal's structure and ground state.", "r²SCAN can choose the wrong magnetic order, or give one to a crystal that really has none."], "caution": "The crystal's structure or ground state is in some doubt; see the notes after the results.", "structure": {"cell": {"a": 2.881, "b": 2.978, "c": 4.138}, "sites": [["Cr", "2a", 0, 0, 0], ["N", "2c", 0.5, 0.5, 0]], "relaxed_in": "r²SCAN", "starting_structure": "a calculated one from the Materials Project"}, "values": {"mean_charges_e": {"Cr": 1.61, "N": -1.61}, "mean_basin_volumes_Å3": {"Cr": 7.6, "N": 10.2}}, "ground_state": {"method": "r²SCAN", "program": "our DFT code", "energy_above_hull_meV_per_atom": 0, "magnetic_order": "antiferromagnetic"}, "notes_on_the_results": {"notes": ["The remaining notes are on the crystal's structure and ground state.", "The crystal's structure is within 0.1 Å of space group Fm-3m.", "The crystal's relaxation began in space group Pmmn with 4 atoms in the primitive cell, and ended within 0.03 Å of the higher symmetry of space group Immm.", "In its magnetic order, a distortion shifts atoms by up to 0.08 Å, which is averaged out in the structure that is given.", "Calculated moments can open a gap as narrow as this crystal's in one that is really a metal, as r²SCAN's do in TaSe₂, though a real gap may also be wider."]}, "run_times": {"this_property": ["Our DFT code, r²SCAN single point with Bader charges (8 atoms, 600 k-points, spin-polarised): 40 s on 4 vCPUs (AMD EPYC)."]}}